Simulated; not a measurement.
{"property": "capture of carriers at a defect's level", "host": "4H-SiC", "formula": "SiC", "space_group": "P6_3mc", "defect": "B on a site of C next to Ga on a site of Si", "symbol": "B_C–Ga_Si", "level": "(-1/-2)", "lies_on": "the hexagonal site of Si and the quasi-cubic site of C", "series": ["Capture at the levels of B_C–Ga_Si in 4H-SiC", "Capture at the (-1/-2) level of B_C in 4H-SiC, alone and with a neighbouring defect", "Capture at the (-1/-2) level of Ga_Si in 4H-SiC, alone and with a neighbouring defect"], "method": "Every value is calculated by DFT, and not measured, in our plane-wave PAW DFT code. Each is under its method's name: the screened hybrid HSE06; DD-r²SCAN, which is r²SCAN with a share of 1/ε∞ = 0.151 of unscreened exact exchange; the middle-range hybrid HISS; or plain r²SCAN, whose gap is too narrow. The cell has 160 sites, on r²SCAN's lattice, with a shifted 2×2×2 k-mesh and smooth cutoffs centred on 390 eV (HSE06, DD-r²SCAN, HISS and r²SCAN). Each charge's start came from a search of many sites, shapes and spins in r²SCAN and HSE06, on an earlier build. HSE06 relaxed those starts. To find two states that a downhill path joins, one charge's structure is then given the other charge and relaxed. Each method relaxed both states at those spins, and followed each along the line through the minima, with closed shells kept unpolarised. Lower electronic states were searched for at both minima's structures, and not at the other points. The points take a looser SCF tolerance than the default, which moved a test's energy by under 0.2 meV. Where the carrier leaves its orbital on the defect, the difference of the two curves is extended as a straight line. Levels have Kumagai and Oba's correction (Phys. Rev. B 89, 195205), and count from that method's own band edges. The ions beyond the cell are added, as a second vibration that a point charge displaces, to the relaxation energies, Huang–Rhys factors, light, barriers and cross-sections. Cross-sections follow Alkauskas, Yan and Van de Walle (Phys. Rev. B 90, 075202), on each method's anharmonic curves. All take HSE06's electron–phonon coupling with the bands within 26 meV of the edge, uncorrected for the cell's charge, and a point charge's Sommerfeld factor at HSE06's harmonic mean mass. That analysis is by our own code. There is no spin–orbit coupling, dispersion term, vibrational entropy or narrowing of the gap by vibrations.", "lab_check": {"result": "This kind missed most of the marks that were set before it was compared with measurements. Only its levels passed. The figures are HSE06's, mostly for Si, Ge and GaN, and no gate oxide or silicon nitride was checked.", "levels": "Passed in HSE06 and DD-r²SCAN, and missed in the other two. 55 of 57 were found, and missed by 0.13 eV on average (10% of the gap), and by up to 0.67. DD-r²SCAN's missed by 0.13, HISS's by 0.18 and r²SCAN's by 0.28. Differences within a host missed by 0.14 eV, which is 90% of their mean size, though those over 0.2 eV had the right sign in 93% of pairs. The only three in oxides (Ga₂O₃ and ZnO) were all about 0.4 eV too shallow (34 to 71% of their depth). HSE06's gaps of GaN and AlN are 8% too narrow, and the other hybrids' 5 to 16% too wide. Oxides' gaps may be further off.", "relaxation_energies": "Missed. 20 were too large by 0.17 eV on average (53% of the measured mean), as an offset and not a factor, and the other hybrids' were larger still. In GaN about 0.07 eV of that comes from how the measured ones are defined. Changes within a host were good to 28%, and those over 0.1 eV had the right sign in 96% of pairs. Ten phonon energies were 37% too low, largely as they leave out the ions beyond the cell.", "light": "Missed. All 16 energies were too low, by 0.45 eV on average (17%; DD-r²SCAN's missed by 12% and HISS's by 11%) and by up to 1.3 in ZnO, though changes over 0.2 eV within a host all had the right sign. Ten widths in GaN were within 11% on average, but their order was unreliable.", "cross_sections": "Missed badly. 30 of 44 got a value. The 16 that release under three times their relaxation energy were off by a median factor of 10, and by up to 10⁵. The other 14 were off by a median factor of about 6,000, and by up to 10¹⁰ or more, nearly all too low, as were all 7 at attractive centres.", "barriers": "Missed. The cross-sections' own had a value for only 11, which missed by 0.02 eV on average, or as much as their size. Of the 16 classical barriers on the curves, 8 were under 0.1 eV, and the rest were 0.12 to 2.3 eV. So a high barrier or a small cross-section here doesn't show that the real capture is slow."}, "known_error": "A random sample, of 69 levels of 25 defects, was repeated in HSE06 in a cell about twice as large, at one k-point. In gaps over 2 eV the levels moved by 0.3% of the gap on average, the relaxation energies by 1.5% of their mean and the barriers by 5% of theirs. In narrower gaps those were 1.3%, 7% and 27%, the last mostly in a few cases. Cross-sections typically moved under twofold, but at worst by over 10⁵ (in Ge). By the later, fuller set of those repeats, about one in nine distances between the minima, and one in seven Huang–Rhys factors, moved by 10% or more. Searching 26 crossings in all coordinates changed their barriers by about 20% of their mean, and lowered 5 by over 0.1 eV. In a small cell, VASP's HSE06 repeated 172 sums of the two relaxation energies to 0.3% of their mean in the wider gaps, and to 0.5% in the narrower. In one more it ended in another electronic state, and was 55% higher. A barrier that rests on an extended curve is rough. Searching 61 defects again, with three times the random moves, found a lower state at 7 of their 183 stable charges (4%).", "definitions": "Q is the mass-weighted distance along the straight line from the higher charge's minimum (x = 0) to the lower's (x = 1). A charge's relaxation energy is its energy at the other's structure above its own minimum. Its phonon energy is from the cell's curvature along Q about that minimum, and its Huang–Rhys factor counts the phonons in its relaxation. A barrier on the curves is the least classical energy at which the two states meet, with the carrier at its band's edge. Tunnelling or a crossing off the line can make a real activation energy far lower, and a repulsive centre's field adds to it. Marcus's is (released − λ)²/4λ, for the mean relaxation energy λ, where the two are within twofold. A capture is inverted if it releases more than the final charge's relaxation energy. Light's energies are vertical ones, between the level and that band's edge. They're given where they lie in the gap and both charges keep the carrier on the defect, and don't show that it glows. A width is at half height, for a Gaussian. It takes one vibration along the line for all those in the cell, and so is narrower than they would give wherever soft and stiff ones both take part. A cross-section is for direct capture by many phonons alone, into one final structure, and is the coefficient over √(3kT/m), with the density-of-states mass. It leaves out capture through excited or hydrogen-like states, other vibrations, Auger capture and light, so a real one can be far larger. The carrier is taken to be in its band, though many oxides trap holes by themselves. A host's atom between the sites, with an empty site beside it, has sometimes just swung aside by about 1 Å, with its bonds whole. A small v is a vacancy.", "notes_with_values_in_HSE06_unless_they_name_another_method": ["Some of these results are doubtful; see the notes after them."], "band_gap_eV": {"HSE06": 3.14, "DD-r²SCAN": 3.5, "HISS": 3.68, "r²SCAN": 2.61}, "level_above_valence_band_eV": {"HSE06": 1.86, "DD-r²SCAN": 2.03, "HISS": 2.19, "r²SCAN": 1.52}, "distance_between_the_minima_u½Å": {"HSE06": 0.95, "DD-r²SCAN": 0.97, "HISS": 1.03, "r²SCAN": 0.9}, "longest_move_of_an_atom_Å": {"HSE06": 0.07, "DD-r²SCAN": 0.08, "HISS": 0.09, "r²SCAN": 0.07}, "part_of_each_relaxation_energy_from_ions_beyond_the_cell_eV": 0.09, "states": [{"charge": -1, "net_spin_μB": 1, "structure_in_HSE06": "One B lies on a 4-fold site of C, with 3 Si at 1.91 Å and 1 Ga at 2.13 Å. One Ga lies on a 4-fold site of Si, with 3 C at 1.98 Å and 1 B at 2.13 Å. Those two atoms are 2.13 Å apart.", "relaxation_energy_eV": {"HSE06": 0.42, "DD-r²SCAN": 0.43, "HISS": 0.47, "r²SCAN": 0.38}, "phonon_energy_meV": {"HSE06": 54, "DD-r²SCAN": 54, "HISS": 54, "r²SCAN": 54}, "Huang_Rhys_factor": {"HSE06": 6.8, "DD-r²SCAN": 7.0, "HISS": 7.9, "r²SCAN": 6.1}}, {"charge": -2, "net_spin_μB": 0, "structure_in_HSE06": "One Ga lies on a 4-fold site of Si, with 1 B at 1.98 Å and 3 C at 2.01 to 2.02 Å. Those two atoms are 1.98 Å apart.", "relaxation_energy_eV": {"HSE06": 0.44, "DD-r²SCAN": 0.46, "HISS": 0.51, "r²SCAN": 0.41}, "phonon_energy_meV": {"HSE06": 59, "DD-r²SCAN": 60, "HISS": 60, "r²SCAN": 60}, "Huang_Rhys_factor": {"HSE06": 6.7, "DD-r²SCAN": 6.9, "HISS": 7.7, "r²SCAN": 6.2}}], "electron_capture": {"reaction": "B_C–Ga_Si(-1) + e⁻ → B_C–Ga_Si(-2)", "centre": "repulsive", "energy_released_eV": {"HSE06": 1.28, "DD-r²SCAN": 1.47, "HISS": 1.49, "r²SCAN": 1.09}, "Marcus's_barrier_eV": {"HSE06": 0.42, "DD-r²SCAN": 0.59, "HISS": 0.51, "r²SCAN": 0.3}, "emitted_light_eV": {"HSE06": 0.83, "DD-r²SCAN": 1.01, "HISS": 0.99, "r²SCAN": 0.67}, "its_width_at_0_K_eV": {"HSE06": 0.41, "DD-r²SCAN": 0.42, "HISS": 0.44, "r²SCAN": 0.4}, "absorbed_light_that_frees_the_carrier_eV": {"HSE06": 1.69, "DD-r²SCAN": 1.9, "HISS": 1.96, "r²SCAN": 1.47}, "direct_multiphonon_cross_section_at_300_K_cm²": {"HSE06": 5.9e-21, "DD-r²SCAN": 5.9e-22, "HISS": 1.3e-21, "r²SCAN": 3.3e-20}, "its_range_among_the_hybrids_in_decades": 1.0, "in_HSE06": {"coupling_eV_per_u½Å": 0.01, "coupling_taken_at": "B_C–Ga_Si(-2)", "Sommerfeld_factor_at_300_K": 0.014, "coefficient_at_300_K_cm³_per_s": 1.2e-13, "cross_section_cm²": {"150 K": 9.5e-22, "450 K": 2.2e-20}, "its_activation_energy_near_300_K_eV": 0.08}}, "hole_capture": {"reaction": "B_C–Ga_Si(-2) + h⁺ → B_C–Ga_Si(-1)", "centre": "attractive", "energy_released_eV": {"HSE06": 1.86, "DD-r²SCAN": 2.03, "HISS": 2.19, "r²SCAN": 1.52}, "barrier_rests_on_an_extended_curve_in": "HSE06, DD-r²SCAN, HISS and r²SCAN", "Marcus's_barrier_eV": {"HSE06": 1.19, "DD-r²SCAN": 1.41, "HISS": 1.48, "r²SCAN": 0.8}, "emitted_light_eV": {"HSE06": 1.45, "DD-r²SCAN": 1.6, "HISS": 1.72, "r²SCAN": 1.14}, "its_width_at_0_K_eV": {"HSE06": 0.39, "DD-r²SCAN": 0.4, "HISS": 0.42, "r²SCAN": 0.38}, "absorbed_light_that_frees_the_carrier_eV": {"HSE06": 2.31, "DD-r²SCAN": 2.49, "HISS": 2.7, "r²SCAN": 1.93}, "doubts_on_the_cross_section": "In HSE06 the capture releases over three times its relaxation energy, where one vibration gives far too little, and other routes usually take over. An attractive centre often captures much faster through its hydrogen-like states.", "direct_multiphonon_cross_section_at_300_K_cm²": {"HSE06": 1.3e-20, "DD-r²SCAN": 8.7e-22, "HISS": 2.4e-22, "r²SCAN": 1.5e-18}, "its_range_among_the_hybrids_in_decades": 1.7, "in_HSE06": {"coupling_eV_per_u½Å": 0.06, "coupling_taken_at": "B_C–Ga_Si(-1)", "Sommerfeld_factor_at_300_K": 27.0, "coefficient_at_300_K_cm³_per_s": 1.2e-13, "cross_section_cm²": {"150 K": 1.4e-20, "450 K": 2.6e-20}, "its_activation_energy_near_300_K_eV": 0.02}}, "agreement_between_methods": {"the_level_lies": {"in the gap's upper half": "HSE06, DD-r²SCAN, HISS and r²SCAN"}, "the_lower_barrier_on_the_curves_is": {"the electron's": "HSE06, DD-r²SCAN, HISS and r²SCAN"}, "the_electron's_capture_is": {"inverted": "HSE06, DD-r²SCAN, HISS and r²SCAN"}, "the_hole's_capture_is": {"inverted": "HSE06, DD-r²SCAN, HISS and r²SCAN"}, "range_of_λ_among_the_hybrids_as_percent_of_its_mean": 13}, "atoms_in_HSE06": {"orbital_that_takes_the_carrier": "By Löwdin's projections at x = 0.5 and one k-point, which can make like atoms differ, it has 39% on B1 (mostly p) and 18% on Ga1 (mostly p), and 3% on the half of the atoms that is furthest from the defect.", "bonds_and_near_distances_that_change_most_Å_from_-1_to_-2": ["B1–Ga1 2.126 → 1.984", "C3–Ga1 1.983 → 2.022", "C1–Ga1 1.980 → 2.015", "Si2–B1 1.910 → 1.878", "C2–Ga1 1.980 → 2.012", "Si1–B1 1.910 → 1.879"], "columns": "atom | place at x = 0, in Å from the defect's middle | move to x = 1, in Å | moments at x = 0 and 1, in μB | Bader charges likewise", "nearest_atoms": ["B1 | 0.00 -1.00 -0.36 | 0.00 0.06 0.03 | 0.30 0.00 | -2.29 -2.53", "Ga1 | 0.00 1.00 0.36 | 0.00 -0.07 -0.03 | 0.18 0.00 | 1.20 1.12", "Si1 | -1.60 -1.76 0.36 | 0.05 -0.01 -0.03 | 0.05 0.00 | 2.71 2.69", "Si2 | 1.60 -1.76 0.36 | -0.05 -0.01 -0.03 | 0.05 0.00 | 2.71 2.69", "Si3 | 0.00 -0.84 -2.26 | 0.00 -0.03 0.05 | 0.04 0.00 | 2.73 2.71", "C1 | 1.64 1.85 -0.35 | 0.00 0.03 0.01 | 0.04 0.00 | -2.62 -2.68", "C2 | -1.64 1.84 -0.35 | 0.00 0.03 0.01 | 0.04 0.00 | -2.62 -2.68", "C3 | 0.00 0.91 2.34 | 0.00 0.02 0.01 | 0.04 0.00 | -2.62 -2.68"]}, "curves_in_HSE06": {"columns": "x | Q in u½Å | the cell's energy in eV above its own minimum, of B_C–Ga_Si(-1) | of B_C–Ga_Si(-2). Brackets mark a point that the curve leaves out, as one charge's electrons are changing their state there or before it, and a dash one that wasn't obtained.", "points": ["-3.02 | -2.87 | 2.583 | (4.624)", "-2.18 | -2.07 | 1.388 | 3.094", "-1.40 | -1.33 | 0.590 | 1.866", "-0.66 | -0.63 | 0.135 | 0.939", "0.00 | 0.00 | 0.000 | 0.355", "0.25 | 0.24 | 0.020 | 0.203", "0.50 | 0.47 | 0.080 | 0.092", "0.75 | 0.71 | 0.182 | 0.023", "1.00 | 0.95 | 0.327 | 0.000", "1.61 | 1.53 | 0.872 | 0.151", "2.22 | 2.10 | 1.677 | 0.619", "2.79 | 2.65 | (2.571) | 1.422", "3.37 | 3.20 | – | 2.629"]}, "host_crystal": {"primitive_cell_Å": ["3.0779 0.0000 0.0000", "-1.5390 2.6655 0.0000", "0.0000 0.0000 10.0772"], "supercell_matrix": [[0, 4, 0], [2, -1, -1], [-5, -2, 0]], "nearest_image_Å": 12.3, "means_over_directions_in_r²SCAN": {"optical_permittivity": 6.64, "static_permittivity": 10.0, "mean_longitudinal_optical_phonon_meV": 121}, "masses_of_one_band_and_valley_in_HSE06": {"electron": {"density_of_states": 0.35, "harmonic_mean": 0.34}, "hole": {"density_of_states": 1.6, "harmonic_mean": 0.68}}}, "notes_on_the_results": {"notes_with_values_in_HSE06_unless_they_name_another_method": ["In the search for starts this pair at -2 lay above its separated parts at every Fermi level, so there it isn't bound, and would last only while they can't move."]}, "run_times": ["HSE06 relaxation and search for lower electronic states in our DFT code, 3 runs (160 atoms): 22 to 23 s each on one H100.", "HSE06 in our DFT code: both charges' relaxations, the points of both curves, and the searches for lower electronic states (160 atoms): 159 s on one H100.", "HSE06 relaxation of the perfect supercell, and band edges in the primitive cell, in our DFT code (160 atoms): 12 s on one H200.", "HSE06 electron–phonon couplings with the band edges in our DFT code (160 atoms): 109 s on one H100.", "DD-r²SCAN in our DFT code: both charges' relaxations, the points of both curves, and the searches for lower electronic states (160 atoms): 202 s on one H100.", "DD-r²SCAN relaxation of the perfect supercell, and band edges in the primitive cell, in our DFT code (160 atoms): 15 s on one H100.", "HISS in our DFT code: both charges' relaxations, the points of both curves, and the searches for lower electronic states (160 atoms): 353 s on one H100.", "HISS relaxation of the perfect supercell, and band edges in the primitive cell, in our DFT code (160 atoms): 33 s on one H200.", "r²SCAN in our DFT code: both charges' relaxations, the points of both curves, and the searches for lower electronic states (160 atoms): 747 s on 32 vCPUs (AMD EPYC 9755).", "r²SCAN relaxation of the perfect supercell, and band edges in the primitive cell, in our DFT code (160 atoms): 17 s on 32 vCPUs (AMD EPYC)."]}